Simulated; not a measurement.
{"formula": "AgMn(PO4)2", "space_group": "C2/m", "property": "surface energy and band edges", "of": {"face": "(1 1 1)", "termination": "half a plane of AgO2, with 2 O at 1.19 Å beneath it as cut"}, "method": {"name": "r²SCAN on a slab, with HSE06 for the band edges that are marked so", "program": "dft"}, "notes": ["The cut leaves half of one plane on each side, and a face that ends in a whole plane can have very different values.", "The cut breaks 7.8 Ag–O (2.07 to 2.47 Å) and 5.2 Mn–O (1.91 Å) bonds per nm², for the two new faces together.", "The slab is bare and stoichiometric. A learned potential (PET-OMat) chose its cut and starting positions, from which r²SCAN relaxed it, with its middle held.", "The remaining notes are on the crystal's structure and ground state.", "r²SCAN can choose the wrong magnetic order, or give one to a crystal that really has none."], "caution": "Some of these results are doubtful; see the notes after them.", "values": {"surface_energy_J_per_m2": null, "ionisation_energy_eV": null, "electron_affinity_eV": null}, "structure": {"cell": {"a": 7.862, "b": 5.157, "c": 6.833, "beta": 93.33}, "sites": [["Ag", "2a", 0, 0, 0], ["Mn", "2c", 0, 0, 0.5], ["P", "4i", 0.3447, 0, 0.2829], ["O", "4i", 0.2287, 0, 0.454], ["O", "4i", 0.2584, 0, 0.0795], ["O", "8j", 0.0378, 0.2553, 0.6995]], "relaxed_in": "r²SCAN", "starting_structure": "a calculated one, made by putting other elements into a structure from the Materials Project or the Crystallography Open Database and relaxing it with the learned potential PET-OMat", "slab": {"atoms": 120, "thickness_A": 18.0, "surface_cell": {"a": 8.56, "b": 9.4, "gamma": 107.0}}}, "ground_state": {"method": "r²SCAN", "program": "dft", "energy_above_hull_meV_per_atom": 18, "magnetic_order": "antiferromagnetic"}, "notes_on_the_results": {"notes": ["The slab, or the cell that it's set against, may not have kept the crystal's state of spins and orbitals. So its figures are unreliable, and none is given as a value.", "In r²SCAN+U (U = 1.7 eV on Mn) the crystal has a gap of 0.44 eV. Here it's relaxed and cut without the U, which our slabs keep only for closed shells, or for magnets with a clear gap. The slab's d or f electrons may still have settled in other orbitals than the crystal's, which isn't checked directly.", "The remaining notes are on the crystal's structure and ground state.", "Without a U, the gap in r²SCAN of a compound with moments on an open d shell can be several times too narrow."], "on_the_method": {"known_error": "None applies, since it gives no value."}}, "run_times": {"this_property": ["The learned potential PET-OMat, first guess at the structure, which DFT may not use (24 atoms): 15 s on 4 vCPUs (AMD EPYC).", "The learned potential PET-OMat, screening and relaxations of candidate slabs, 3 runs (at most 96 atoms): from 2.7 min (1 face) to 12 min (12 faces) on 16 vCPUs, summing to 18 min.", "r²SCAN relaxation in a fixed cell, 7 runs (spin-polarised, cell with vacuum): from 2.0 min (72 atoms, 15 k-points, 7 steps) to 13 min (120 atoms, 20 k-points, 8 steps) on 16 vCPUs, summing to 38 min.", "r²SCAN single point, 12 runs (spin-polarised): from 14 s (48 atoms, 60 k-points) to 9.9 min (120 atoms, 42 k-points, cell with vacuum) on 16 vCPUs, summing to 30 min.", "r²SCAN single point with band energies, 4 runs (spin-polarised): from 9 s (24 atoms, 72 k-points, bands at 1 k-point) to 12 min (120 atoms, 42 k-points, bands at 17 k-points, cell with vacuum) on 16 vCPUs, summing to 21 min.", "r²SCAN single point with band energies (24 atoms, 24 k-points, bands at 1 k-point, spin-polarised): 20 s on 4 vCPUs (Intel Xeon).", "HSE06 single point with band energies (24 atoms, 24 k-points, bands at 3 k-points, spin-polarised): 53 s on 16 vCPUs (AMD EPYC).", "HSE06 single point, 3 runs (spin-polarised, cell with vacuum): from 3.8 min (48 atoms, 8 k-points) to 12 min (96 atoms, 6 k-points) on 16 vCPUs (AMD EPYC), summing to 25 min.", "Together these used 36 vCPU-hours.", "These runs were for 3 cuts of its faces together."]}}